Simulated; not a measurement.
{"formula": "Zn2(OH)3Cl", "space_group": "Pnma", "property": "orbital make-up of the electronic states", "method": {"name": "r²SCAN, with Löwdin's projections of the states", "program": "our DFT code", "known_error": "In our tests on 61 crystals, our DFT code and VASP agreed within 0.05 eV on a centre and 1 point on a share nine times in ten, but another choice of orbitals often changes a share by 10 to 60% of itself, and typically moves a centre by 0.1 eV, or by 0.3 for an early metal's d and 0.7 for a metal's p."}, "notes": ["Our DFT code projects the states on free atoms' orbitals, made orthogonal by Löwdin's method, and our own script averages over energy, so counts and shares are approximate.", "A shell's centre is the mean energy of the middle 80% of its filled states, over all its element's atoms, and its marks are the means around their 10% and 90% points. Its count includes its share of the bonds, so a formally empty shell has one too.", "What a shell has below the lowest energy that is counted, as in the 2s bands of N, O and F, is left out, so its count can be short.", "In our tests against measurement (in arXiv:1505.05245 and arXiv:2007.11150), r²SCAN put the d states of Zn and Cd 1.6 to 3.2 eV too high.", "Energies are from the valence-band top, and states are counted down to −12 eV, or −17 for Zn 3d. A shell may have gaps between its marks, so its centre is a mean and needn't be a level. Weight in a distant band can pull a mark far out, and the centre too.", "The shares of the highest filled and the lowest empty state are means over any states that are degenerate with them. Those within 0.3 eV can differ, since a flatter band nearby can outweigh that state.", "The remaining notes are on the crystal's structure and ground state.", "The gap in r²SCAN is typically 20 to 30% too narrow, by our tests."], "caution": "Some of these results are doubtful; see the notes after them.", "structure": {"cell": {"a": 6.221, "b": 6.891, "c": 9.203}, "sites": [["Zn", "4a", 0, 0, 0], ["Zn", "4c", 0.2034, 0.25, 0.2442], ["O", "4c", 0.1786, 0.25, 0.0175], ["O", "8d", 0.0516, 0.5565, 0.7844], ["H", "4c", 0.3183, 0.25, 0.9715], ["H", "8d", 0.0658, 0.0546, 0.7211], ["Cl", "4c", 0.1846, 0.25, 0.5398]], "relaxed_in": "r²SCAN", "starting_structure": "a guess, made by putting other elements into another crystal's structure, and relaxing or resizing it with learned potentials"}, "values": {"filled_shells": {"Zn 3d": {"electrons_per_atom": 10.0, "centre_eV": -4.36, "lower_mark_eV": -5.5, "upper_mark_eV": -2.4}, "O 2p": {"electrons_per_atom": 5.2, "centre_eV": -3.54, "lower_mark_eV": -6.9, "upper_mark_eV": -0.7}, "H 1s": {"electrons_per_atom": 0.3, "centre_eV": -6.13, "lower_mark_eV": -7.7, "upper_mark_eV": -2.9}, "Cl 3p": {"electrons_per_atom": 5.7, "centre_eV": -2.19, "lower_mark_eV": -4.3, "upper_mark_eV": -1.1}}, "shares_within_0.3_eV_of_the_valence_band_top_percent": {"O 2p": 74, "Zn 3d": 23, "Cl 3p": 2, "the rest": 1}, "shares_within_0.3_eV_of_the_conduction_band_bottom_percent": {"H 1s": 21, "O 2p": 2, "Cl 3p": 1, "the rest": 76}, "shares_of_the_highest_filled_state_percent": {"O 2p": 76, "Zn 3d": 23, "the rest": 1}, "shares_of_the_lowest_empty_state_percent": {"H 1s": 21, "the rest": 78}}, "ground_state": {"method": "r²SCAN", "program": "our DFT code", "energy_above_hull_meV_per_atom": 0, "magnetic_order": "none"}, "notes_on_the_results": {"notes": ["The rest of the states lies in shells that aren't named, such as most elements' outer s, or in no orbital, as between the atoms. At the conduction-band bottom it is so large that the named shells are a poor description. Most metals' empty p shells aren't projected on, so their neighbours' counts and shares take in part of that weight."]}, "run_times": {"this_property": ["Our DFT code, r²SCAN single point with density of states (36 atoms, 48 k-points, 432-point k-mesh for the density of states): 56 s on 16 vCPUs (Intel Xeon)."]}}